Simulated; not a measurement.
{"series": "Scattering at the faces of Al (fcc), with about 16 O atoms on each nm², laid at random and annealed", "what_changes": "the face", "about": "These values are gathered from the members' own records, and the series may have further members that aren't given here. A pair of members is compared in the methods that have both. The methods disagree on it if two put it in opposite orders, each by more than any stated margin, and it's otherwise too close to tell if one is within that margin. Signs are counted likewise. A percentage is null where the mean size is within the margin. Agreement between methods doesn't show that they're right.", "quantities": [{"quantity": "drift_lost", "methods_and_checks": ["Plane-wave PAW DFT in the DFT code gave the probabilities with which the face reflects each Bloch state at the Fermi level of a half-infinite crystal into each other one. Boltzmann's equation then gave what that costs a current along the face, with the crystal's own band velocities and one mean free path for all states. Nothing is fitted. Structures were relaxed in r²SCAN (with rVV10 under a sheet), in cells about 1 nm wide, but for steps and ordered layers. A learned potential first relaxed any defects and roughness, and annealed or melted any cover that was laid at random, which may have ordered. All methods share those structures. Faces and their endings were chosen by their geometry, and not by their energies. drift_lost is 0 for a face that keeps every electron's velocity along it, and 1 for a diffuse one, and it passes 1 where electrons are turned back. One minus it is the specularity that gives a thick film the same resistivity under Fuchs' boundary condition on this crystal's own Fermi surface. That isn't the one that the free-electron formula would fit, nor the share that keeps its wavevector. The added resistivity times the thickness is for one such face on a film that is much thicker than the mean free path, and doesn't depend on that path. Both are means over the current's directions in the face, unless one is named. A point defect's cross-section is the rise in drift_lost over the flat bare face's, times the area for each defect. The atoms are frozen. Left out are roughness on scales beyond the cell, any conduction by surface states or by a covering layer itself, collisions while an electron lingers at the face, and a thin film's own quantised bands. This method missed its lab check. The main method differed from 14 measured rises in resistivity of thin single-crystal films, of 6 elemental metals, by a factor of 1.8 on average (all too low), with a guessed roughness or cover and the other face diffuse. In the one magnet it was over fourfold too low. It differed from 12 measured effects of covering or roughening a face by a factor of 2.0 on average, and on differences between one metal's covers did hardly better than predicting none. Nearly all of those measurements are from one laboratory. No compound has a firm check. Earlier calculations of scattering at faces missed too. For adsorbates in eight small cells, a cutoff of 570 eV, a thicker slab and a denser self-consistent mesh each moved drift_lost by at most 1.5%, four times the summed k-points by at most 3% (but one bare face's by 7%), and a deeper and finer relaxation by at most 6%. Cells 1.5 times as wide moved it by at most 3% for four rough faces and by +13% for an oxidised one, and raised four lone adsorbates' cross-sections by 0 to 23%. A smearing of 0.2 eV can itself change a face's reflections. Quantum wave packets, in tight-binding models fitted to DFT, were run on wide unrelaxed films 4 to 10 nm thick, with a lifetime of 15 fs. Their rise over the bulk's resistivity was the following multiple of this model's for the same finite film: 1.07 to 1.4 for rough Cu(111) and Cu(100), 1.4 to 1.6 for rough Rh(111), 1.6 to 2.4 for rough Mo(100), 0.8 to 0.9 for flat Cu(111), 1.2 to 1.3 for flat Rh(111), and 1.6 to 1.9 for flat Mo(100). On flat Cu(100) they gave a rise of 2 to 4%, where this model gives under 0.5%."], "members": [{"member": "Al(111)", "r²SCAN": 0.825, "PBEsol": 0.831, "LAK": 0.826}, {"member": "Al(100)", "note": "Its two samples' drift_lost differs by 0.11.", "r²SCAN": 0.622, "PBEsol": 0.611, "LAK": 0.635}], "agreement": {"margin": 0.02, "all methods": {"on_each_member's_sign": {"agree": 2, "disagree": 0}, "on_each_pair's_order": {"agree": 1, "disagree": 0}}, "PBEsol against r²SCAN": {"on_each_member's_sign": {"agree": 2, "disagree": 0}, "on_each_pair's_order": {"agree": 1, "disagree": 0}, "mean_difference": -0.0025, "mean_absolute_difference_as_percent_of_the_mean_size": 1.2, "mean_absolute_difference_in_changes_between_members_as_percent_of_their_mean_size": 8.4}, "LAK against r²SCAN": {"on_each_member's_sign": {"agree": 2, "disagree": 0}, "on_each_pair's_order": {"agree": 1, "disagree": 0}, "mean_difference": 0.007, "mean_absolute_difference_as_percent_of_the_mean_size": 1.0, "mean_absolute_difference_in_changes_between_members_as_percent_of_their_mean_size": 5.9}}}, {"quantity": "one face's added resistivity times the film's thickness, in µΩ cm nm", "methods_and_checks": ["Plane-wave PAW DFT in the DFT code gave the probabilities with which the face reflects each Bloch state at the Fermi level of a half-infinite crystal into each other one. Boltzmann's equation then gave what that costs a current along the face, with the crystal's own band velocities and one mean free path for all states. Nothing is fitted. Structures were relaxed in r²SCAN (with rVV10 under a sheet), in cells about 1 nm wide, but for steps and ordered layers. A learned potential first relaxed any defects and roughness, and annealed or melted any cover that was laid at random, which may have ordered. All methods share those structures. Faces and their endings were chosen by their geometry, and not by their energies. drift_lost is 0 for a face that keeps every electron's velocity along it, and 1 for a diffuse one, and it passes 1 where electrons are turned back. One minus it is the specularity that gives a thick film the same resistivity under Fuchs' boundary condition on this crystal's own Fermi surface. That isn't the one that the free-electron formula would fit, nor the share that keeps its wavevector. The added resistivity times the thickness is for one such face on a film that is much thicker than the mean free path, and doesn't depend on that path. Both are means over the current's directions in the face, unless one is named. A point defect's cross-section is the rise in drift_lost over the flat bare face's, times the area for each defect. The atoms are frozen. Left out are roughness on scales beyond the cell, any conduction by surface states or by a covering layer itself, collisions while an electron lingers at the face, and a thin film's own quantised bands. This method missed its lab check. The main method differed from 14 measured rises in resistivity of thin single-crystal films, of 6 elemental metals, by a factor of 1.8 on average (all too low), with a guessed roughness or cover and the other face diffuse. In the one magnet it was over fourfold too low. It differed from 12 measured effects of covering or roughening a face by a factor of 2.0 on average, and on differences between one metal's covers did hardly better than predicting none. Nearly all of those measurements are from one laboratory. No compound has a firm check. Earlier calculations of scattering at faces missed too. For adsorbates in eight small cells, a cutoff of 570 eV, a thicker slab and a denser self-consistent mesh each moved drift_lost by at most 1.5%, four times the summed k-points by at most 3% (but one bare face's by 7%), and a deeper and finer relaxation by at most 6%. Cells 1.5 times as wide moved it by at most 3% for four rough faces and by +13% for an oxidised one, and raised four lone adsorbates' cross-sections by 0 to 23%. A smearing of 0.2 eV can itself change a face's reflections. Quantum wave packets, in tight-binding models fitted to DFT, were run on wide unrelaxed films 4 to 10 nm thick, with a lifetime of 15 fs. Their rise over the bulk's resistivity was the following multiple of this model's for the same finite film: 1.07 to 1.4 for rough Cu(111) and Cu(100), 1.4 to 1.6 for rough Rh(111), 1.6 to 2.4 for rough Mo(100), 0.8 to 0.9 for flat Cu(111), 1.2 to 1.3 for flat Rh(111), and 1.6 to 1.9 for flat Mo(100). On flat Cu(100) they gave a rise of 2 to 4%, where this model gives under 0.5%."], "members": [{"member": "Al(111)", "r²SCAN": 7.81, "PBEsol": 7.42, "LAK": 7.99}, {"member": "Al(100)", "note": "Its two samples' drift_lost differs by 0.11.", "r²SCAN": 7.03, "PBEsol": 6.47, "LAK": 7.36}], "agreement": {"margin": 0.3, "all methods": {"on_each_member's_sign": {"agree": 2, "disagree": 0}, "on_each_pair's_order": {"agree": 1, "disagree": 0}}, "PBEsol against r²SCAN": {"on_each_member's_sign": {"agree": 2, "disagree": 0}, "on_each_pair's_order": {"agree": 1, "disagree": 0}, "mean_difference": -0.475, "mean_absolute_difference_as_percent_of_the_mean_size": 6.4, "mean_absolute_difference_in_changes_between_members_as_percent_of_their_mean_size": 21.8}, "LAK against r²SCAN": {"on_each_member's_sign": {"agree": 2, "disagree": 0}, "on_each_pair's_order": {"agree": 1, "disagree": 0}, "mean_difference": 0.255, "mean_absolute_difference_as_percent_of_the_mean_size": 3.4, "mean_absolute_difference_in_changes_between_members_as_percent_of_their_mean_size": 19.2}}}]}